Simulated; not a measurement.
{"formula": "Cu6Sn5", "space_group": "C2/c", "property": "the elastic constants, and the bulk, shear and Young's moduli", "method": {"name": "small strains, starting from the crystal as relaxed in revPBE+D3", "program": "our DFT code", "run_in": "revPBE+D3", "as_run": ["Our DFT code strained the relaxed crystal, in revPBE+D3."], "in_general": "The cell is strained slightly along each independent direction, its atoms are relaxed, and the elastic constants are read from the stresses, in the ground state's own method and magnetic order. The moduli are Hill's means for a dense polycrystal at 0 K. They say how a perfect crystal gives at first, and nothing of when it yields or breaks. Our DFT code, VASP or ABINIT gives the forces and stresses, and our own scripts fit the constants to them. Outside our DFT code they also relax the atoms, and they correct VASP's stress for its cutoff."}, "notes": ["Our DFT code strained the relaxed crystal, in revPBE+D3."], "values": {"bulk_modulus_in_GPa": 100, "shear_modulus_in_GPa": 46, "Young's_modulus_in_GPa": 119}, "structure": {"cell": {"a": 10.868, "b": 7.204, "c": 9.719, "beta": 98.69}, "sites": [["Cu", "4a", 0, 0, 0], ["Cu", "4e", 0, 0.1581, 0.25], ["Cu", "8f", 0.1017, 0.4695, 0.2033], ["Cu", "8f", 0.1935, 0.0052, 0.8893], ["Sn", "4e", 0, 0.7959, 0.25], ["Sn", "8f", 0.1083, 0.337, 0.4728], ["Sn", "8f", 0.2153, 0.1531, 0.1416]], "relaxed_in": "revPBE+D3", "starting_structure": "a measured one from the Crystallography Open Database"}, "notes_on_the_results": {"notes": ["Elastic constants in GPa (atoms relaxed under strains of about 2%, x along a and y in the plane of a and b): C₁₁ = 173, C₁₂ = 68.5, C₁₃ = 62.1, C₂₂ = 163, C₂₃ = 72.4, C₃₃ = 156, C₄₄ = 38.6, C₅₅ = 49.8, C₆₆ = 47.1, C₁₅ = −6.6, C₂₅ = 6.9, C₃₅ = −1.1, C₄₆ = −2.4.", "A polycrystal, by Hill's mean: bulk modulus 99.7 GPa, shear modulus 45.9 GPa, Young's modulus 119 GPa, Poisson's ratio 0.30."]}, "run_times": {"this_calculation": ["Our DFT code, revPBE+D3 relaxation in a fixed cell for the elastic constants, 8 runs (22 atoms, 384 k-points): from 1.9 min (4 steps) to 8.1 min (5 steps) on 16 vCPUs, summing to 40 min."]}}